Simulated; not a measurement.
{"formula": "SrSc2Zn9", "space_group": "R-3m", "property": "relaxed structure and formation energy", "method": {"name": "r²SCAN", "program": "dft", "known_error": "On alloys and other crystals with few anions or none in our tests, it missed measured formation enthalpies by 0.05 eV per atom and volumes by 1.5% on average. Its competing phases and elements may have used any of our builds. Put on one zero, their energies agreed within 0.13 meV per atom in nine of ten, but about one magnetic run in fifty ended in another state."}, "notes": ["A learned potential took the relaxation's first steps, and DFT finished it. No distortion of lower symmetry was looked for, except any that an order of spins or orbitals brings, so the crystal may be unstable against one.", "The hull is built from a list of measured and predicted phases of these elements, in the same method. Most of those were relaxed by a learned potential and then loosely by DFT, which in a few left the potential's cell as it was.", "In our tests the cohesive energies of 22 transition metals missed by 0.4 eV per atom on average, and a compound carries its elements' errors in proportion.", "The states at the Fermi level are averaged over about 0.1 eV.", "A label such as Zn1 counts that element's sites, in the structure's order.", "The formation energy is relative to fcc Sr (ferromagnetic in r²SCAN, unlike the real metal; the moments lower that metal by about 8 meV per Sr atom), hcp Sc (ferromagnetic in r²SCAN, unlike the real metal; the moments lower that metal by about 40 meV per Sc atom) and hcp Zn.", "Our list of phases has no other structure of this formula, so none was compared."], "structure": {"cell": {"a": 5.349, "c": 25.089}, "sites": [["Sr", "3a", 0, 0, 0], ["Sc", "6c", 0, 0, 0.1464], ["Zn", "3b", 0, 0, 0.5], ["Zn", "6c", 0, 0, 0.3354], ["Zn", "18h", 0.1625, 0.8375, 0.2474]], "relaxed_in": "r²SCAN", "before_relaxation": {"source": "a calculated one from the Alexandria database", "space_group": "R-3m", "cell": {"a": 5.426, "c": 25.299}, "sites": [["Sr", "3a", 0, 0, 0], ["Sc", "6c", 0, 0, 0.1469], ["Zn", "3b", 0, 0, 0.5], ["Zn", "6c", 0, 0, 0.3359], ["Zn", "18h", 0.1618, 0.8382, 0.2469]]}}, "values": {"formation_energy_eV_per_atom": -0.312, "energy_above_hull_meV_per_atom": 28, "cohesive_energy_eV_per_atom": 2.24, "band_gap_eV": 0.0, "states_at_fermi_level_per_eV_per_atom": 0.54, "unenhanced_sommerfeld_coefficient_mJ_per_K2_per_mol_of_atoms": 1.28, "density_g_per_cm3": 6.14, "volume_Å3_per_atom": 17.27, "magnetic_order": "none", "dimensions_of_bonding": 3, "is_polar": false, "nearest_neighbours_Å": {"Zn–Zn": 2.57, "Sc–Zn": 2.95, "Sr–Zn": 3.09}, "neighbours": {"Sr": "18 Zn (6 at 3.09 and 12 at 3.44 Å) and 2 Sc at 3.67 Å", "Sc": "12 Zn (3 at 2.95, 6 at 3.07 and 3 at 3.13 Å), 3 Sc at 3.25 Å and 1 Sr at 3.67 Å", "Zn1": "6 Zn at 2.57 Å and 6 Sc at 3.13 Å [icosahedron]", "Zn2": "9 Zn (3 at 2.63, 3 at 2.67 and 3 at 3.09 Å) and 3 Sr at 3.09 Å", "Zn3": "7 Zn at 2.57 to 2.74 Å, 3 Sc (1 at 2.95 and 2 at 3.07 Å) and 2 Sr at 3.44 Å [icosahedron]"}, "lowest_mixture_of_other_formulas": [{"formula": "SrScZn4", "space_group": "P6/mmm", "share_of_atoms": 0.415, "formation_energy_eV_per_atom": -0.378, "structure_is_by_analogy": true}, {"formula": "ScZn3", "space_group": "Pnma", "share_of_atoms": 0.39, "formation_energy_eV_per_atom": -0.359, "structure_is_by_analogy": true}, {"formula": "Sr4Zn51", "space_group": "R-3", "share_of_atoms": 0.195, "formation_energy_eV_per_atom": -0.219, "structure_is_from": "the Materials Project"}], "energy_above_that_mixture_meV_per_atom": 28}, "notes_on_the_results": {"notes": ["Weak moments appear on a coarse mesh of k-points, but not on the finest."]}, "run_times": {"relaxation_and_ground_state": ["The learned potential PET-MAD, first guess at the structure, which DFT may not use (12 atoms): 12 s on 4 vCPUs (AMD EPYC).", "r²SCAN single point, 8 runs (12 atoms): from 10 s (49 k-points, spin-polarised) to 41 s (196 k-points, spin-polarised, light settings) on 4 vCPUs (AMD EPYC), summing to 3.1 min.", "r²SCAN single point, 18 runs (spin-polarised): from 11 s (24 atoms, 98 k-points, light settings) to 42 s (24 atoms, 256 k-points) on 16 vCPUs (AMD EPYC), summing to 6.5 min.", "r²SCAN relaxation (12 atoms, 196 k-points, spin-polarised, 5 steps): 20 s on 16 vCPUs (AMD EPYC).", "r²SCAN single point with band energies (12 atoms, 256 k-points, bands at 150 k-points): 13 s on 16 vCPUs (AMD EPYC).", "Together these used 2.1 vCPU-hours."]}}